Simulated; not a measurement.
{"material": "amorphous Si₆₇Ca₃₃ oxide", "family": "silicate glasses and oxynitrides", "design": {"base": "Si", "second": "Ca", "second_percent": 33, "third": null, "third_percent": 0, "fourth": null, "fourth_percent": 0, "nitrogen": 0}, "nominal_atomic_percent": {"Ca": 12.36, "O": 62.55, "Si": 25.09}, "method": "One cell of this glass, which learned potentials quenched from the melt and DFT then relaxed. One cell's values scatter about the glass's. Springs kept the hot anions from pairing. So fast a quench leaves more disorder than a real glass has, and the composition may really crystallise or unmix. VASP then calculated the cells in r²SCAN+rVV10 at one k-point, without spin. A cell counts as relaxed if no force is over 0.15 eV/Å. A learned potential proposes how the ions follow a strain or a field, and directions in which it slides are pinned. That can leave one cell's modulus a fifth too high. The moduli are Voigt's averages, an upper bound. Neighbours are counted within 1.32 times the cation's usual distance to its three nearest anions, and their means are over the cations. The mean bond length averages each kind of bond's median. The formation energy is from the elements' crystals and molecules, whose runs had their own cutoff and k-meshes, with no correction. The electrons' responses are plain r²SCAN's. The spectrum is of independent electrons on a finer mesh, with the empty bands raised by HSE06's shift. Tauc's line is fitted where α is 30,000 to 200,000 per cm, and no gap is given where it ends well below the cells' lowest transitions. The index is at 633 nm, from ε∞ in a finite field, with that spectrum's dispersion.", "check_against_measurements": {"summary": "Against measurements on dense films and bulk glasses of oxides and oxynitrides, this method's mean error, and its root-mean-square error in a change, were: density 1% low and 5% (45 cases); Young's modulus 18% low and 21% (29 cases); index 1% high and 3% (34 cases); dielectric constant κ 3% low and 37% (76 cases); Tauc gap 13% low and 23% (31 cases, and 1 with no value). Over amorphous materials of all sorts, they were 1% high and 2% for 50 bond lengths, and 1% high and 13% for 53 coordination numbers. No formation energy or thermal conductivity was compared.", "properties": {"density": {"bar": "met", "least_change_taken_as_resolved": "12%"}, "Young's modulus": {"bar": "missed, with an error in a change of 21% (23% among films), against a bar of 11% and 64% for predicting no change", "least_change_taken_as_resolved": "26%"}, "refractive index": {"bar": "missed, with an error in a change of 4.1% among films, against a bar of 3.5% and 19% for predicting no change", "least_change_taken_as_resolved": "7%"}, "dielectric constant κ": {"bar": "missed, with an error in a change of 37% (45% among films), against a bar of 15% and 90% for predicting no change", "least_change_taken_as_resolved": "57%"}, "Tauc gap": {"bar": "missed, with an error in a change of 23%, against a bar of 9% and 39% for predicting no change", "least_change_taken_as_resolved": "26%"}, "mean bond length": {"bar": "missed, with an error in a change of 2.7% among films, against a bar of 2% and 22% for predicting no change", "least_change_taken_as_resolved": "4%"}, "mean coordination number": {"bar": "missed, with an error in a change of 13% (15% among films), against a bar of 10% and 69% for predicting no change", "least_change_taken_as_resolved": "17%"}}}, "atoms_in_the_cell": {"Ca": 12, "O": 62, "Si": 25}, "density_g_per_cm3": 2.604, "youngs_modulus_gpa": 68.212, "mean_coordination": 4.622, "mean_bond_length_angstrom": 1.943, "formation_energy_ev_per_atom": -3.118, "static_dielectric_constant": 6.673, "refractive_index": 1.577, "tauc_gap_ev": 6.512, "bulk_modulus_gpa": 52.681, "shear_modulus_gpa": 26.558, "electronic_dielectric_constant": 2.453, "hse06_gap_between_levels_at_gamma_ev": 5.968, "failures": [], "structure_from_the_learned_potential": {"cubic_cell_side_angstrom": 11.18, "positions_angstrom": {"Ca": [[11.034, 6.018, 9.605], [10.225, 11.159, 9.282], [10.094, 7.935, 4.253], [8.84, 3.77, 10.08], [0.402, 3.027, 0.542], [8.579, 7.898, 7.78], [0.207, 0.061, 6.223], [0.664, 4.742, 3.949], [5.482, 9.696, 10.399], [3.529, 1.637, 10.34], [7.635, 5.73, 4.638], [4.299, 6.193, 3.392]], "O": [[6.802, 2.251, 1.736], [3.251, 10.574, 10.073], [3.051, 8.365, 3.476], [1.647, 8.493, 9.568], [9.086, 5.362, 8.355], [2.493, 1.978, 3.429], [6.057, 4.82, 7.537], [5.688, 0.323, 3.17], [10.746, 1.689, 7.719], [2.611, 10.744, 2.553], [1.931, 2.831, 7.93], [9.009, 0.735, 1.991], [3.432, 9.394, 7.839], [10.837, 2.752, 4.609], [1.75, 6.267, 10.931], [3.902, 5.635, 1.012], [9.074, 1.122, 5.736], [7.503, 8.866, 9.724], [0.003, 4.376, 7.135], [4.183, 1.52, 1.469], [9.539, 5.527, 3.014], [8.25, 2.648, 3.825], [5.88, 0.686, 10.057], [1.686, 1.302, 0.836], [7.827, 5.109, 0.91], [5.088, 9.091, 5.899], [8.606, 1.432, 10.083], [4.709, 9.455, 1.673], [8.806, 3.853, 6.033], [8.396, 7.634, 0.848], [2.81, 7.698, 5.89], [0.951, 6.941, 4.133], [6.587, 6.498, 2.735], [6.079, 6.94, 0.19], [11.082, 3.507, 9.574], [7.199, 10.535, 5.706], [2.573, 3.719, 10.828], [9.354, 9.471, 2.91], [9.388, 9.932, 0.202], [10.305, 5.151, 0.315], [3.944, 7.456, 10.291], [0.867, 9.39, 5.016], [2.98, 4.503, 4.161], [6.819, 3.029, 9.318], [9.886, 7.917, 9.721], [1.128, 10.726, 8.306], [7.371, 0.858, 7.831], [4.423, 2.87, 8.366], [4.974, 2.836, 3.605], [7.152, 10.152, 1.423], [5.092, 4.943, 9.94], [9.672, 6.326, 5.986], [2.358, 8.546, 0.972], [3.506, 4.857, 6.998], [6.328, 9.043, 3.699], [3.506, 2.483, 5.823], [9.329, 10.245, 7.31], [1.461, 4.612, 1.839], [9.35, 3.206, 1.519], [4.744, 7.091, 7.507], [5.413, 5.794, 5.236], [7.564, 7.906, 5.703]], "Si": [[3.137, 9.3, 2.159], [8.809, 10.312, 1.713], [2.647, 1.109, 2.062], [9.341, 2.593, 5.072], [8.236, 0.095, 6.691], [5.993, 10.051, 2.532], [7.163, 1.352, 9.385], [4.772, 6.182, 10.898], [5.451, 1.773, 2.488], [2.329, 9.904, 8.94], [5.607, 3.924, 8.79], [9.346, 4.907, 1.56], [6.59, 9.1, 5.297], [1.824, 8.16, 4.662], [0.305, 3.035, 8.089], [9.672, 4.999, 6.887], [3.99, 8.343, 6.784], [7.225, 6.591, 1.288], [4.909, 5.671, 6.725], [2.401, 4.952, 0.618], [8.346, 2.16, 2.286], [2.397, 7.746, 10.759], [3.289, 3.272, 7.218], [8.762, 8.537, 10.685], [3.466, 3.008, 4.262]]}}, "structure_relaxed_by_dft": {"cubic_cell_side_angstrom": 11.152, "positions_angstrom": {"Ca": [[11.033, 6.005, 9.565], [10.195, 11.142, 9.271], [10.069, 7.869, 4.196], [8.815, 3.78, 10.059], [0.396, 3.006, 0.526], [8.603, 7.891, 7.74], [0.192, 0.05, 6.194], [0.673, 4.718, 3.946], [5.465, 9.658, 10.354], [3.523, 1.618, 10.301], [7.605, 5.719, 4.643], [4.296, 6.183, 3.38]], "O": [[6.789, 2.258, 1.708], [3.217, 10.534, 10.078], [3.05, 8.347, 3.483], [1.627, 8.456, 9.541], [9.066, 5.349, 8.34], [2.482, 1.993, 3.406], [6.046, 4.797, 7.507], [5.684, 0.327, 3.153], [10.693, 1.682, 7.693], [2.61, 10.726, 2.559], [1.923, 2.795, 7.908], [8.999, 0.741, 1.991], [3.424, 9.384, 7.838], [10.813, 2.748, 4.604], [1.746, 6.24, 10.922], [3.897, 5.612, 1.018], [9.038, 1.115, 5.704], [7.502, 8.859, 9.688], [0.01, 4.361, 7.109], [4.169, 1.519, 1.454], [9.518, 5.539, 3.012], [8.223, 2.657, 3.808], [5.856, 0.676, 10.036], [1.668, 1.283, 0.816], [7.815, 5.101, 0.902], [5.06, 9.059, 5.883], [8.588, 1.431, 10.092], [4.695, 9.428, 1.657], [8.776, 3.84, 6.027], [8.387, 7.622, 0.842], [2.782, 7.676, 5.902], [0.955, 6.91, 4.111], [6.576, 6.479, 2.733], [6.069, 6.935, 0.188], [11.047, 3.497, 9.548], [7.164, 10.506, 5.704], [2.577, 3.7, 10.784], [9.315, 9.449, 2.919], [9.393, 9.911, 0.204], [10.293, 5.159, 0.305], [3.929, 7.448, 10.278], [0.854, 9.362, 4.993], [2.975, 4.511, 4.163], [6.806, 3.021, 9.311], [9.884, 7.898, 9.689], [1.102, 10.69, 8.285], [7.37, 0.87, 7.825], [4.421, 2.849, 8.34], [4.968, 2.847, 3.583], [7.142, 10.128, 1.404], [5.085, 4.937, 9.912], [9.652, 6.31, 5.968], [2.325, 8.525, 0.986], [3.485, 4.845, 6.999], [6.306, 9.016, 3.684], [3.505, 2.473, 5.801], [9.312, 10.22, 7.289], [1.458, 4.565, 1.837], [9.343, 3.214, 1.517], [4.721, 7.073, 7.518], [5.39, 5.802, 5.228], [7.54, 7.876, 5.691]], "Si": [[3.127, 9.279, 2.159], [8.794, 10.293, 1.71], [2.632, 1.111, 2.048], [9.311, 2.589, 5.057], [8.211, 0.097, 6.675], [5.981, 10.024, 2.514], [7.147, 1.349, 9.383], [4.761, 6.171, 10.875], [5.441, 1.777, 2.467], [2.304, 9.875, 8.93], [5.597, 3.911, 8.77], [9.338, 4.914, 1.554], [6.563, 9.071, 5.282], [1.819, 8.132, 4.655], [0.3, 3.018, 8.064], [9.649, 4.984, 6.872], [3.969, 8.322, 6.786], [7.215, 6.583, 1.285], [4.888, 5.662, 6.719], [2.399, 4.922, 0.62], [8.331, 2.166, 2.268], [2.379, 7.725, 10.745], [3.281, 3.251, 7.202], [8.76, 8.52, 10.652], [3.462, 3.012, 4.245]]}}, "run_times": ["melt and quench on the learned potential PET-MAD-S 1.6 (with VASP's single points, to correct its pressure), 6 runs (99 to 101 atoms): 5,994 to 7,785 s each on 4 vCPUs (AMD EPYC).", "r²SCAN+rVV10 relaxation in VASP, 6 runs (99 to 101 atoms): 273 to 1,061 s each on 16 vCPUs (AMD EPYC, Intel Xeon).", "r²SCAN response to a field in VASP, 4 runs (99 to 101 atoms): 847 to 1,763 s each on 16 vCPUs (AMD EPYC, Intel Xeon).", "r²SCAN+rVV10 force constants in VASP, 4 runs (99 to 101 atoms): 529 to 821 s each on 16 vCPUs (AMD EPYC, Intel Xeon).", "r²SCAN+rVV10 elastic constants in VASP, 6 runs (99 to 101 atoms): 810 to 1,422 s each on 16 vCPUs (AMD EPYC).", "HSE06 levels in VASP, 4 runs (99 to 101 atoms): 155 to 305 s each on 16 vCPUs (AMD EPYC).", "r²SCAN optical spectrum in VASP, 4 runs (99 to 101 atoms): 782 to 958 s each on 16 vCPUs (AMD EPYC).", "r²SCAN response to a field in VASP (again, by damped steps, as the Born charges had missed their sum rule) (99 atoms): 3,427 s on 16 vCPUs (AMD EPYC)."]}